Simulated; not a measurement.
{"formula": "GdOS", "space_group": "Cmce", "property": "magnetic ground state among collinear orders", "method": {"name": "r²SCAN", "program": "dft", "known_error": "On compounds whose moments are Gd's in our tests, it told rightly whether a magnet has a net moment or is an antiferromagnet in 74 of 88, and gave a net moment to 14 of the 68 antiferromagnets. Its competing phases and elements may have used any of our builds. Put on one zero, their energies agreed within 0.13 meV per atom in nine of ten, but about one magnetic run in fifty ended in another state."}, "notes": ["The moments are spins alone, and a site's is that within a sphere whose radius is about 0.4 of its atom's shortest bond.", "The gap in r²SCAN is typically 20 to 30% too narrow, by our tests."], "caution": "Some of these results are doubtful; see the notes after them.", "values": {"magnetic_order": "antiferromagnetic", "kind_of_order_is_decided_in_this_method": true, "net_moment_μB_per_formula_unit": 0.0, "site_moments_μB": {"Gd": [6.85, -6.85]}, "list_of_orders": [{"order": "the ground state's order (spins opposed in all of the Gd–Gd pairs at 3.61 Å, all at 4.10 Å, none at 5.72 Å and all at 5.76 Å)", "energy_meV_per_magnetic_atom": -5.3}, {"order": "spins opposed in 3/4 of the Gd–Gd pairs at 3.61 Å, all at 4.10 Å, half at 5.72 Å and half at 5.76 Å", "energy_meV_per_magnetic_atom": -4.5}, {"order": "spins opposed in all of the Gd–Gd pairs at 3.61 Å, none at 4.10 Å, none at 5.72 Å and none at 5.76 Å", "energy_meV_per_magnetic_atom": -4.4}, {"order": "spins opposed in 3/4 of the Gd–Gd pairs at 3.61 Å, none at 4.10 Å, half at 5.72 Å and half at 5.76 Å", "energy_meV_per_magnetic_atom": -4.2}, {"order": "parallel spins", "energy_meV_per_magnetic_atom": 0}]}, "structure": {"cell": {"a": 12.595, "b": 5.73, "c": 5.719}, "sites": [["Gd", "8d", 0.1628, 0, 0], ["O", "8e", 0.25, 0.2425, 0.25], ["S", "8f", 0, 0.1288, 0.6295]], "relaxed_in": "r²SCAN", "starting_structure": "a calculated one from the Alexandria database"}, "ground_state": {"method": "r²SCAN", "program": "dft", "energy_above_hull_meV_per_atom": 23}, "notes_on_the_results": {"notes": ["By their coarse meshes of k-points, the list's energies can be several meV off.", "Spins are opposed in all of the Gd–Gd pairs at 3.61 Å and in none at 4.05 Å. The spins form alternating (100) layers, 2.2 to 4.1 Å apart. The pairs that S bridges at over 140° are Gd–S–Gd at 5.76 Å (142°), all opposed.", "This is the lowest state found from 15 collinear starts. The list's distances and energies, per Gd, are from rougher runs with fewer k-points, on the structure relaxed from parallel spins. With the full k-points, and relaxed only where that promised a gain, this state lies 5.3 meV per Gd below parallel spins. Relaxing this order promised next to no gain, so its structure is the one to which the parallel start relaxed. The list leaves out further states, from −4.0 up."]}}